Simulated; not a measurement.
{"formula": "HfVF6", "space_group": "Fm-3m", "property": "band gap", "method": {"name": "HSE06, without phonons or spin–orbit coupling, but for the values that name the coupling", "program": "dft", "known_error": "In our tests on 44 magnetic insulators of 3d metals, HSE06 missed the measured gap, mostly an edge of absorption, by 0.7 eV on average, and was usually too wide."}, "notes": ["Whether the gap is direct is judged in the zone of the magnetic cell, which is twice as large as the crystal's primitive cell and folds its bands.", "Excitations within a partly filled d shell can absorb light far below this gap.", "That is with the moments along c, and is only an estimate, since a magnet's band edges may be other states in the two methods.", "The remaining notes are on the crystal's structure and ground state.", "r²SCAN+U can choose the wrong magnetic order, or give one to a crystal that really has none."], "structure": {"cell": {"a": 8.143}, "sites": [["Hf", "4a", 0, 0, 0], ["V", "4b", 0.5, 0.5, 0.5], ["F", "24e", 0.2456, 0, 0]], "relaxed_in": "r²SCAN+U (U = 1 eV on V)", "starting_structure": "a measured one from the Crystallography Open Database"}, "values": {"band_gap_eV": 3.94, "gap_type": "indirect", "least_direct_gap_eV": 4.07, "band_gap_with_spin_orbit_eV": 3.94, "sizes_of_the_largest_moments_within_atomic_spheres_μB": {"V": 2.29}}, "ground_state": {"method": "r²SCAN+U", "program": "dft", "energy_above_hull_meV_per_atom": 0, "band_gap_eV": 3.07, "band_gap_with_spin_orbit_eV": 3.07, "magnetic_order": "antiferromagnetic"}, "notes_on_the_results": {"notes": ["Spin–orbit coupling doesn't change the gap in r²SCAN+U on this structure, and so is taken not to change HSE06's."]}, "run_times": {"this_property": ["HSE06 single point with band energies (16 atoms, 32 k-points, bands at 2 k-points, spin-polarised): 2.2 min on 16 vCPUs (AMD EPYC)."]}}